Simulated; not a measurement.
{"formula": "Ba4Hf3O10", "space_group": "I4/mmm", "property": "point defect", "of": {"defect": "Ba on Hf's site", "site": ["Hf", "4e", 0, 0, 0.1394]}, "method": {"name": "HSE06 supercell at one k-point, with the atoms held where r²SCAN left them after a search in PBEsol, and corrected for its size", "program": "VASP 6.6.1, with our DFT code for the band gap and the permittivities, and pydefect 0.10.1 for the correction", "known_error": "This sort of defect wasn't checked systematically, but donors' levels deeper than 0.1 eV were 0.3 eV from measured ones on average, and anion vacancies' 0.5 eV."}, "notes": ["The remaining notes are on the crystal's structure and ground state.", "The gap in r²SCAN is typically 20 to 30% too narrow, by our tests."], "caution": "Some of these results are doubtful; see the notes after them.", "structure": {"cell": {"a": 4.175, "c": 30.163}, "sites": [["Ba", "4e", 0, 0, 0.2963], ["Ba", "4e", 0, 0, 0.4312], ["Hf", "2a", 0, 0, 0], ["Hf", "4e", 0, 0, 0.1394], ["O", "4c", 0, 0.5, 0], ["O", "4e", 0, 0, 0.0693], ["O", "4e", 0, 0, 0.2082], ["O", "8g", 0, 0.5, 0.1386]], "relaxed_in": "r²SCAN", "starting_structure": "a calculated one from the Alexandria database"}, "values": {"host_band_gap_eV": 5.19, "stable_charges": null, "transition_levels": [{"charges": "+2/+1", "above_valence_band_eV": null, "below_conduction_band_eV": null}, {"charges": "+1/0", "above_valence_band_eV": null, "below_conduction_band_eV": null}, {"charges": "0/-2", "above_valence_band_eV": 1.88, "below_conduction_band_eV": 3.31}]}, "ground_state": {"method": "r²SCAN", "program": "our DFT code", "energy_above_hull_meV_per_atom": 0, "magnetic_order": "none"}, "notes_on_the_results": {"notes": ["Charges from +2 to −2 were calculated, in a supercell of 85 atoms whose images lie 9.3 Å apart. There, at one mean-value k-point, away from Γ, VASP relaxed 16 defect structures with PBEsol, and then, with r²SCAN, the best at each charge that the defect held. A relaxation stops, often at its first step in the second functional, once it is predicted to gain under 4 meV more in the first or 8 meV in the second, and that gain is counted. One that runs out of steps may have up to 50 meV left. The size correction (after Kumagai and Oba) uses a static permittivity of 24 to 35 by axis. Of two sites it is on the one that is lowest at a charge of −2, by 0.36 eV in PBEsol. Its other charges were started only there, and on another site its levels may differ.", "VASP then ran HSE06 on six of the defect's structures and on the perfect cell, with the atoms held. Those are the states that were stable in r²SCAN or might become so, and the hybrid hasn't tested any other charge. The valence-band top is the perfect cell's highest level, moved by r²SCAN's step from its k-point to the true top, and the gap of 5.2 eV is HSE06's by our DFT code. These values leave out spin–orbit coupling, which narrows the ground state's gap by 0.04 eV.", "The study in r²SCAN has these doubts. At a charge of +1, but for the move of the valence-band top to HSE06's, holes are bound hardly more deeply than in the perfect crystal, if at all, and may lie on the host. So that charge isn't counted. Whether a charge more positive than 0 is stable isn't known, since that turns on an energy that this method can't give. The hybrid ran only on its structures, so a level beside a charge of +1 isn't settled here either.", "As the Fermi level rises through the gap, the defect's charge seems to go from +2 to +1, then 0, then −2. (+2/+1) isn't settled, and came out 0.85 eV above the valence-band top and 4.33 eV below the conduction-band bottom. (+1/0) isn't settled, and came out 0.87 eV above the valence-band top and 4.32 eV below the conduction-band bottom. (0/−2) lies 1.88 eV above the valence-band top and 3.31 eV below the conduction-band bottom. It takes more than one electron at once (negative U), and there the charge −1 lies 0.29 eV higher.", "Counting from the valence-band top, the study from r²SCAN's energies, in the same gap, has (+2/+1) at 0.56 eV; (+1/0) at 0.99 eV; (0/−2) at 1.81 eV. Not all of that study's levels are settled.", "At a charge of −2, it has 6 O at 2.39 to 2.69 Å, where Hf had 6 O at 2.08 to 2.11 Å, and lies 0.4 Å off the site, and one O atom has moved 1.1 Å away from the defect's site. At a charge of 0, it has 6 O at 2.42 to 2.85 Å, where Hf had 6 O at 2.08 to 2.11 Å, and lies 0.7 Å off the site, and one O atom has moved 1.9 Å away from the defect's site. At a charge of +1, with one unpaired electron and 76% of the atoms' spin on one O, it has 6 O at 2.40 to 2.76 Å, where Hf had 6 O at 2.08 to 2.11 Å, and lies 0.6 Å off the site, and one O atom has moved 1.8 Å away from the defect's site. At a charge of +2, it has 6 O at 2.42 to 2.66 Å, where Hf had 6 O at 2.08 to 2.11 Å, and lies 0.6 Å off the site, and one O atom has moved 1.6 Å away from the defect's site.", "At a charge of +2, HSE06 leaves a force of 0.9 eV/Å, net of any in the perfect cell, on an atom, so that state might gain up to some tenths of an eV by relaxing.", "This Ba has no valence electron left to give once the defect's charge is −2, so at 0 and +2 the further holes are on the host's atoms, some of which may have formed a new bond. Only the nearest neighbours are listed, so longer bonds may be left out.", "HSE06 often makes so wide a gap too narrow, by a few tenths of an eV or, in the widest, by over 2 eV, so levels may lie further from one edge or both than is given, and one just inside the true gap may be missed."]}, "run_times": {"this_property": ["Our DFT code, r²SCAN single point (17 atoms, 49 k-points): 12 s on 4 vCPUs (AMD EPYC).", "Our DFT code, HSE06 single point with band energies (17 atoms, 25 k-points, bands at 3 k-points): 51 s on 16 vCPUs (AMD EPYC).", "Our DFT code, r²SCAN single point with band energies (17 atoms, 81 k-points, bands at 4 k-points): 15 s on 4 vCPUs (AMD EPYC).", "Our DFT code, r²SCAN DFPT Γ-point phonons, permittivity and Born charges with their ground state (17 atoms, 49 k-points, further k-points of its own for the field's response): 48 s on 16 vCPUs (AMD EPYC).", "pydefect, finite-size charge corrections, 32 runs: 2 to 5 s each on 4 vCPUs, summing to 93 s.", "Its runs, timed or not, include those on the perfect crystal, and the semilocal search for the defect's structures."]}}